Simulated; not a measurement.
{"step": "CH3CH2CH2CH2* → CH3CH2CH2CH* + H*", "face": "hexagonal MoSi₂(10-11)", "about": "Part of a network of reactions for the thermal atomic layer deposition of MoSi2 on itself. The slab was cut from the crystal at rev-vdW-DF2's lattice (a = 4.612, c = 6.600 Å), and is 6.8 Å thick, with its lowest 45% of atoms held and Si outermost. In rev-vdW-DF2 it had the lowest surface energy, by only 0.7%, of 24 endings of 6 low-index faces that aren't polar, each in its smallest cell, at chemical potentials midway between those of the film's equilibria with its two neighbouring solids. In rev-vdW-DF2's tests of this slab with Cl, CO and an adatom, a finer k-mesh than the energies' moved an energy of adsorption by up to 0.02 eV (1.5%), a wider cell (where the site was the same) by 0.02 eV (1.3%), and more held layers by 0.03 eV (2.0%), where the percentages are of those energies' mean size. The solid MoSi2 of a cycle's reactions is the usual form, against which this one's static energy is +0.028 eV an atom in rev-vdW-DF2. The film is taken to be this form of the crystal, though it may grow in another, or be amorphous.", "method": "Plane-wave PAW DFT in our DFT code. rev-vdW-DF2 made the structures and vibrations, from starts that learned potentials proposed, and r²SCAN+rVV10, optB88-vdW and RPBE are single points on those structures. optB88-vdW is close kin to rev-vdW-DF2, so their agreement shows little, and RPBE has no dispersion, so it binds large fragments too weakly. A star marks what is adsorbed. Each fragment is alone in its cell on a clean face, where a film that grows is crowded and rough. Energies are electronic, with no zero-point energy unless they say so. The slab is Mo18Si42, with its lowest 27 atoms held, in a cell of 1.07 nm² by 25 Å, with a dipole correction. Its k-mesh is 2×2 shifted for structures and 3×3 for energies, which are extrapolated from a Gaussian smearing of 0.2 eV. Each energy had a search for lower electronic states. rev-vdW-DF2's also tested for a magnet, and the other methods have spin only where it found one. Wavenumbers are with the slab held still, so by the reduced mass the stretch of a bond to one of its atoms is too low, by up to about half where that atom is much the lighter. Reactants and products are each at their lowest found, and apart, from runs that aren't among those timed here. Atoms count as bonded within 1.22 times the sum of their covalent radii plus 0.1 Å, and hollows of different stacking aren't told apart.", "search": "The learned potential PET-MAD began 18 scans and 40 guesses with the bonds half made, and refined the lowest, which it also tried at 24 other places. Another learned potential climbed from 32 copies of the lowest tops. DFT tried 4 of the lowest paths, and a lower one may exist. Moves between sites and conformers are taken to be faster than the step. One calculator jumped between all these structures, which is the likely cause of any warning on its trajectory's energy.", "known_errors": ["Against 15 barriers of small molecules on Ru, Rh, Ir and NiAl, derived from measurements (three are those of functionals that match molecular beams, one of them RPBE), the mean absolute error was 0.41 eV (46% of the mean size) in rev-vdW-DF2, 0.50 (55%) in r²SCAN+rVV10, 0.35 (39%) in optB88-vdW and 0.16 (18%) in RPBE. On average rev-vdW-DF2 put the 7 from the gas 0.56 eV (77%) too low, the 5 splittings on the surface 0.29 eV (31%) too low and the 3 recombinations 0.28 eV (22%) too high. In rev-vdW-DF2, 29 differences between them of over 0.2 eV (0.87 on average) were 58% off, and 86% had the right sign. So rev-vdW-DF2 missed our pass mark (0.2 eV and 25%, with differences under 50% off and 85% right in sign). RPBE met it. Trends between faces are barely tested. No measured case had a halogen, a precursor or a large ligand, or was on Mo or a silicide.", "A random 162 steps were searched again on PET-MAD alone, about three times as hard and from another seed. In rev-vdW-DF2 its top was over 0.1 eV lower (about 14% of a typical barrier) in 24, and that much higher in 11. Only 10 of the lower ones were converged saddles that lead to the products, and those were at most 0.5 eV lower.", "As a test of the program alone, VASP made r²SCAN+rVV10 single points on the same structures for 1099 steps of smaller fragments without spin. Its barriers differed from our DFT code's by a mean 0.004 eV (0.6% of their mean size), and by at most 0.03."], "outcome": "The top is a saddle that was converged on DFT's forces, with a negative curvature along its mode. DFT relaxations from its two sides gave the structures before and after it. Those could stop at 0.05 eV/Å, so either may be a shelf and no true minimum.", "top_above_the_reactants_eV": {"rev-vdW-DF2": 0.79, "r²SCAN+rVV10": 0.85, "optB88-vdW": 0.86, "RPBE": 1.0, "range": "0.21 eV, 24% of their mean size (0.07 eV without RPBE)"}, "reaction_energy_eV": {"rev-vdW-DF2": -0.06, "r²SCAN+rVV10": -0.12, "optB88-vdW": -0.03, "RPBE": -0.06, "range": "0.09 eV, of values near zero (0.09 eV without RPBE)", "signs": "too near zero to tell"}, "rates": {"about": "By transition-state theory, at kT/h over the highest in free energy of the top and the two sides, with no tunnelling, diffusion or count of equivalent paths. Where two fragments meet, a constant is per site, and is to be multiplied by both coverages. The adsorbate's atoms vibrate harmonically on a rigid slab, with imaginary modes and those under 50 cm⁻¹ raised to that, which understates the entropy of what is loosely bound.", "°C": [200, 300, 400], "forward": {"rev-vdW-DF2_zero_point_change_to_the_top_eV": -0.16, "rev-vdW-DF2_prefactor_over_the_top_at_300_°C_per_s": "3.0e+12", "log10_rate_constant_per_s": {"rev-vdW-DF2": [5.7, 6.9, 7.8], "r²SCAN+rVV10": [5.1, 6.4, 7.3], "optB88-vdW": [5.0, 6.3, 7.3], "RPBE": [3.4, 5.0, 6.2], "range": [2.3, 1.9, 1.6], "range_without_RPBE": [0.7, 0.6, 0.5]}}, "backward": {"rev-vdW-DF2_zero_point_change_to_the_top_eV": -0.04, "rev-vdW-DF2_prefactor_over_the_top_at_300_°C_per_s": "6.5e+12", "log10_rate_constant_per_s": {"rev-vdW-DF2": [4.2, 5.7, 6.8], "r²SCAN+rVV10": [2.8, 4.6, 5.9], "optB88-vdW": [3.8, 5.4, 6.5], "RPBE": [1.9, 3.9, 5.2], "range": [2.3, 1.8, 1.6], "range_without_RPBE": [1.4, 1.1, 0.9]}}}, "in_rev-vdW-DF2": {"apart": {"CH3CH2CH2CH2*": "C to 1 Si", "CH3CH2CH2CH*": "C to 2 Si", "H*": "H to 1 Mo and 1 Si"}, "along_the_path": {"before": {"eV_against_the_top_on_the_structures_mesh": -0.56, "parting_C1–H3_Å": 1.13, "bonded": "C to 1 Si; H to 1 Mo"}, "top": {"eV_against_the_top_on_the_structures_mesh": 0.0, "parting_C1–H3_Å": 1.66, "bonded": "C to 1 Mo and 1 Si; H to 1 Mo"}, "after": {"eV_against_the_top_on_the_structures_mesh": -0.2, "parting_C1–H3_Å": 2.32, "bonded": "C to 1 Mo and 1 Si; H to 1 Mo and 1 Si"}}, "at_the_top": {"bonds_to_the_slab_Å": {"C1–Si(s)": [1.9], "C1–Mo(s)": [2.41], "H3–Mo(s)": [1.79]}, "own_bonds_Å": {"C1–C4": 1.52, "C4–C7": 1.53, "C7–C10": 1.53}, "bader_charge_e": -0.99, "bader_charges_e": {"C1": -0.88, "C4": 0.05, "C7": 0.06, "C10": 0.02}, "work_function_eV": {"clean": 5.07, "with_it": 4.59}, "d_band_centre_of_the_bonded_atoms_when_clean_eV": -0.1, "largest_move_of_a_slab_atom_Å": 0.32, "wavenumbers_cm-1": "898i 45 65 91 138 200 265 285 370 449 550 599 750 840 861 965 1004 1044 1051 1070 1178 1230 1255 1301 1323 1363 1406 1427 1442 1448 1647 2869 2902 2920 2923 2927 2949 2983 3004", "structure_Å": "C1 0.00 0.00 1.00; H2 -0.44 0.80 1.62; H3 0.95 1.28 0.55; C4 0.88 -0.88 1.88; H5 1.85 -0.37 2.02; H6 1.13 -1.82 1.36; C7 0.28 -1.19 3.26; H8 0.04 -0.24 3.77; H9 1.07 -1.67 3.86; C10 -0.95 -2.10 3.23; H11 -1.81 -1.62 2.72; H12 -0.74 -3.04 2.70; H13 -1.28 -2.35 4.25; Mo(s) 0.84 0.71 -1.15; Si(s) -1.49 -0.73 0.07"}}, "run_times": ["a search for a fragment's poses with the learned potential PET-MAD (73 atoms): 716 s on 16 vCPUs (Intel Xeon).", "a search for a step's saddles with the learned potential PET-MAD (73 atoms): 493 s on 16 vCPUs (Intel Xeon).", "rev-vdW-DF2 search for a saddle and its ends in our DFT code, with the learned potential PET-MAD choosing the steps, 2 runs (73 atoms): 194 to 1,202 s each on 16 vCPUs (AMD EPYC, Intel Xeon).", "rev-vdW-DF2 relaxation of a slab in our DFT code (60 atoms): 35 s on 16 vCPUs (Intel Xeon).", "rev-vdW-DF2 single point on a slab in our DFT code, with a search for lower electronic states, 3 runs (60 to 73 atoms): 21 to 348 s each on 16 vCPUs (AMD EPYC, Intel Xeon).", "r²SCAN+rVV10 single point on a slab in our DFT code, with a search for lower electronic states, 2 runs (60 to 73 atoms): 94 to 174 s each on 16 vCPUs (Intel Xeon).", "optB88-vdW single point on a slab in our DFT code, with a search for lower electronic states, 2 runs (60 to 73 atoms): 38 to 172 s each on 16 vCPUs (Intel Xeon).", "RPBE single point on a slab in our DFT code, with a search for lower electronic states, 2 runs (60 to 73 atoms): 20 to 33 s each on 16 vCPUs (AMD EPYC, Intel Xeon).", "searches for saddles and their ends with a learned potential, and not DFT (73 atoms): 22 s on one shared H100.", "rev-vdW-DF2 force constants of an adsorbate by finite differences in our DFT code, 3 runs (73 atoms): 283 to 463 s each on 16 vCPUs (AMD EPYC, Intel Xeon)."]}